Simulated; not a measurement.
{"formula": "ZnO", "space_group": "P6_3mc", "property": "second-order optical susceptibility", "method": {"name": "r²SCAN perturbation theory to third order, for the electrons at low frequency with the ions held", "program": "The DFT code, with our own scripts for the figures over directions", "known_error": "In our tests on CdTe, ZnGeP₂, GaAs and ZnO, whose gaps in r²SCAN are under 1.5 eV, the largest entries were 1.2, 1.2, 1.35 and 3.2 times those measured with infrared light (ZnO's by Zu et al., arXiv:2304.14532), and a smaller entry was far rougher."}, "notes": ["The response has local fields but no excitons, and keeps r²SCAN's own gap, which is about 1.2 eV on its k-mesh, though a mesh can miss the band edges.", "d is half of χ⁽²⁾, in Voigt's notation with x along a and z along c. Symmetry, and Kleinman's at low frequency, gives the entries that aren't listed, and all change sign in the inverted crystal.", "A powder's d is Kurtz and Perry's root mean square over orientations, which ignores phase matching. The largest d is a size, without its sign.", "r²SCAN can make the gap of an oxide of Zn far too narrow and the electrons' response too large, as in our tests it made ZnO's d₃₃ three times what Zu et al. (arXiv:2304.14532) measured.", "The remaining notes are on the crystal's structure and ground state.", "A crystal with this formula and space group has been made, but this one began from another, predicted structure, and needn't have the same arrangement of atoms.", "The gap of an oxide of Zn, Cd, In or tetravalent Sn in r²SCAN is often half the real one."], "values": {"powder_d_pm_per_V": 12.6, "largest_d_with_pump_and_harmonic_polarised_alike_pm_per_V": 24.1, "light_polarised_for_that_d": "along c", "d_pm_per_V": {"d33": -24.1, "d31": 11.2}, "refractive_indices_for_light_polarised": {"across c": 2.115, "along c": 2.118}, "miller_ratio_pm_per_V": 0.3}, "measured": ["Measured on ZnO (wurtzite, P63mc): refractive index 2.02 (single crystal, at 589 nm, in the basal plane, 298 K).", "Measured on ZnO (zincite, P63mc): refractive index 2.02 (at 589 nm, along c).", "Measured on ZnO (wurtzite, P63mc): refractive index 2 (single crystal, at 600 nm, in the basal plane).", "Measured on ZnO (zincite, P63mc): refractive index 2 (at 656.3 nm, along c).", "Measured on ZnO (zincite, P63mc): refractive index 2.013 (at 589 nm, in the basal plane, natural mineral, contains Mn).", "Measured on ZnO (zincite, P63mc): refractive index 2.029 (at 589 nm, along c)."], "structure": {"cell": {"a": 3.223, "c": 20.989}, "sites": [["Zn", "2a", 0, 0, 0], ["Zn", "2b", "1/3", "2/3", 0.1251], ["Zn", "2b", "1/3", "2/3", 0.3749], ["Zn", "2b", "1/3", "2/3", 0.7501], ["O", "2a", 0, 0, 0.094], ["O", "2b", "1/3", "2/3", 0.2191], ["O", "2b", "1/3", "2/3", 0.469], ["O", "2b", "1/3", "2/3", 0.8439]], "relaxed_in": "r²SCAN", "starting_structure": "a calculated one from the Open Quantum Materials Database"}, "ground_state": {"method": "r²SCAN", "program": "dft", "energy_above_hull_meV_per_atom": 7, "magnetic_order": "none"}, "notes_on_the_results": {"notes": ["Miller's ratio is the powder's d over the cube of the mean linear susceptibility. The run bounds its own numerical error at 0.01 pm/V in an entry of d.", "The remaining notes are on the crystal's structure and ground state.", "The crystal lies 7 meV per atom above another structure of this formula, a measured one (COD 2300450) in space group P6_3mc too but with its atoms arranged differently."]}, "run_times": {"this_property": ["r²SCAN DFPT Raman tensors and χ⁽²⁾ with their ground state (16 atoms, 98 k-points, 338-point k-mesh for the density and further k-points of its own for the field's response): 7.7 min on 16 vCPUs (AMD EPYC)."]}}